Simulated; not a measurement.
{"formula": "CsK2AgS2", "space_group": "Pnnm", "property": "orbital make-up of the electronic states", "method": {"name": "r²SCAN+rVV10, with Löwdin's projections of the states", "program": "our DFT code", "known_error": "In our tests on 61 crystals, our DFT code and VASP agreed within 0.05 eV on a centre and 1 point on a share nine times in ten, but another choice of orbitals often changes a share by 10 to 60% of itself, and typically moves a centre by 0.1 eV, or by 0.3 for an early metal's d and 0.7 for a metal's p."}, "notes": ["Our DFT code projects the states on free atoms' orbitals, made orthogonal by Löwdin's method, and our own script averages over energy, so counts and shares are approximate.", "A shell's centre is the mean energy of the middle 80% of its filled states, over all its element's atoms, and its marks are the means around their 10% and 90% points. Its count includes its share of the bonds, so a formally empty shell has one too.", "Energies are from the valence-band top, and states are counted down to −12 eV, or −17 for Cs 5p, K 3p and S 3p. A shell may have gaps between its marks, so its centre is a mean and needn't be a level. Weight in a distant band can pull a mark far out, and the centre too.", "The shares of the highest filled and the lowest empty state are means over any states that are degenerate with them. Those within 0.3 eV can differ, since a flatter band nearby can outweigh that state.", "The empty d shell of Cs isn't projected on, so the other atoms' shares take in part of that weight.", "These states are calculated without spin–orbit coupling, which would split Cs 5p.", "The remaining notes are on the crystal's structure and ground state.", "r²SCAN+rVV10 puts Cu's and Ag's filled d levels too high, so such a compound's gap is typically 0.6 to 1.1 eV too narrow, and can close."], "caution": "Some of these results are doubtful; see the notes after them.", "structure": {"cell": {"a": 8.02, "b": 8.209, "c": 5.698}, "sites": [["Cs", "2a", 0, 0, 0], ["K", "4g", 0.3772, 0.2507, 0], ["Ag", "2c", 0, 0.5, 0], ["S", "4g", 0.2572, 0.6334, 0]], "relaxed_in": "r²SCAN+rVV10", "starting_structure": "a calculated one from the Alexandria database"}, "values": {"filled_shells": {"Cs 5p": {"electrons_per_atom": 6.0, "centre_eV": -8.33, "lower_mark_eV": -8.4, "upper_mark_eV": -8.2}, "K 3p": {"electrons_per_atom": 6.0, "centre_eV": -13.47, "lower_mark_eV": -13.6, "upper_mark_eV": -13.4}, "Ag 4d": {"electrons_per_atom": 9.8, "centre_eV": -3.34, "lower_mark_eV": -4.0, "upper_mark_eV": -2.0}, "S 3p": {"electrons_per_atom": 5.3, "centre_eV": -0.96, "lower_mark_eV": -3.0, "upper_mark_eV": -0.2}}, "shares_within_0.3_eV_of_the_valence_band_top_percent": {"S 3p": 83, "Ag 4d": 12, "the rest": 5}, "shares_within_0.3_eV_of_the_conduction_band_bottom_percent": {"S 3p": 17, "Ag 4d": 7, "the rest": 76}, "shares_of_the_highest_filled_state_percent": {"S 3p": 84, "Ag 4d": 12, "the rest": 4}, "shares_of_the_lowest_empty_state_percent": {"S 3p": 15, "Ag 4d": 9, "the rest": 76}}, "ground_state": {"method": "r²SCAN+rVV10", "program": "our DFT code", "energy_above_hull_meV_per_atom": 0, "magnetic_order": "none"}, "notes_on_the_results": {"notes": ["The highest energy at which Cs 5p holds most of the states is −8.18 eV, and the next band begins 3.95 eV above that. The highest energy at which K 3p holds most of the states is −13.38 eV, and the next band begins 2.05 eV above that.", "The rest of the states lies in shells that aren't named, such as most elements' outer s, or in no orbital, as between the atoms. At the conduction-band bottom it is so large that the named shells are a poor description. Most metals' empty p shells aren't projected on, so their neighbours' counts and shares take in part of that weight."]}, "run_times": {"this_property": ["Our DFT code, r²SCAN+rVV10 single point with density of states (12 atoms, 45 k-points, 490-point k-mesh for the density of states): 30 s on 16 vCPUs (Intel Xeon)."]}}